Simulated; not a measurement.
{"formula": "K3AmF7", "space_group": "Cm", "property": "magnetic ordering temperature, exchange couplings and magnons", "method": {"name": "r²SCAN fit to collinear orders' energies, with a classical Monte Carlo", "program": "The DFT code and UppASD 6.0.2", "known_error": "Our tests had too few crystals with such spins to give its error."}, "notes": ["These values belong to the calculated collinear order, which may well not be the real one, and another order would have others.", "The couplings are from the energies of collinear orders, with the relaxed crystal held. 10 runs were made, in cells of up to 22 atoms. The k-meshes have 24 points.", "The Curie–Weiss temperature is much rougher than an ordering temperature, and can have the wrong sign where couplings compete.", "With the same couplings, quantum spins S would have mean-field and Curie–Weiss temperatures (S + 1)/S times as large as these classical ones.", "The remaining notes are on the crystal's structure and ground state.", "Nearly all the compounds of Am from which the hull is built are copies of like elements' compounds, so a missing competing phase is likelier than usual.", "A partly filled 5f shell has several states in r²SCAN, and a calculation can end in one that is up to 0.1 eV per atom above the lowest, with another gap and another ranking of the magnetic orders. In our tests against measurement, r²SCAN bound trivalent americium too weakly, by about 0.8 eV for each Am atom, and tetravalent by 0.4. So it can make americium divalent where it really isn't.", "r²SCAN puts the filled 5f levels of americium too high and the empty ones too low, so the real gap may be much wider than r²SCAN's, as it was by 1.5 to 2 eV in our tests of three dioxides.", "With spin–orbit coupling a gap in r²SCAN is usually too narrow, so it needn't be nearer the real one than the gap without.", "r²SCAN can choose the wrong magnetic order, or give one to a crystal that really has none."], "caution": "The crystal's structure or ground state is in some doubt; see the notes after the results.", "structure": {"cell": {"a": 8.757, "b": 8.176, "c": 7.154, "beta": 125.88}, "sites": [["K", "2a", 0, 0, 0], ["K", "4b", -0.0026, 0.2658, 0.5221], ["Am", "2a", 0.4565, 0, 0.9891], ["F", "2a", 0.1347, 0, 0.7616], ["F", "2a", 0.3631, 0, 0.2246], ["F", "2a", 0.6496, 0, 0.8825], ["F", "4b", 0.1197, 0.3063, 0.2378], ["F", "4b", 0.3615, 0.2147, 0.7659]], "relaxed_in": "r²SCAN", "starting_structure": "a guess, made by putting other elements into another crystal's structure, with its cell estimated from like compounds, by learned potentials and a fit to DFT's volumes"}, "values": {"curie_temperature_K": null}, "ground_state": {"method": "r²SCAN", "program": "dft", "energy_above_hull_meV_per_atom": 17, "magnetic_order": "ferromagnetic", "kind_of_order_is_decided_in_this_method": false}, "notes_on_the_results": {"notes": ["Because of the f moments of Am, none of the figures below is given as a value.", "They are fitted to E = −Σ J e·e over pairs of unit vectors, so a positive J favours parallel spins. There are 5 couplings, out to 8.2 Å, which take in those of longer bonds. They have as many terms as there are energies, so nothing tests the fit. The spins are Am 5.0 μB, by the orders' net moments. Spin–orbit coupling is left out, and the functional describes the f moments of Am badly, so what follows may be far from the truth.", "The chief couplings in meV, each with the first atom's number of such neighbours: Am–Am +0.02 (4 at 5.99 Å), +0.01 (4 at 7.10 Å), 0.00 (2 at 7.15 Å), 0.00 (2 at 7.38 Å), 0.00 (2 at 8.18 Å).", "All of one atom's couplings add up to: Am +0.16 meV.", "In the model this order is stable against every small turn, so no spiral, canting or other order lies lower.", "In a classical Monte Carlo (UppASD) it orders at 0.48 K, against 0.60 K in mean field. The Curie–Weiss temperature is +0.60 K for these classical spins.", "Magnons, by UppASD's linear spin-wave theory without anisotropy: their band is 0.11 meV wide, and the stiffness D of ħω = Dq² is 0.45 meV Å², the geometric mean of three principal values that run from 0.33 to 0.55. That is an exchange stiffness A of 0.00 pJ/m.", "The remaining notes are on the crystal's structure and ground state.", "The ground state's moments on americium are the spins alone, without the orbital moments that spin–orbit coupling brings. The real moments on americium, and their order, may be quite different, or they may vanish.", "The magnetic order is undecided, since the lowest states are too close to rank with confidence."]}, "run_times": {"this_property": ["r²SCAN single point, 6 runs (22 atoms, 24 k-points, spin-polarised): 1.7 to 4.0 min each on 4 vCPUs (Intel Xeon), summing to 16 min.", "r²SCAN single point, 4 runs (22 atoms, 24 k-points, spin-polarised): 32 to 62 s each on 16 vCPUs (Intel Xeon), summing to 3.2 min.", "UppASD, classical Heisenberg Monte Carlo temperature scan with the model's ground state and spin waves (1 spin and 7 couplings per cell, supercells of some thousands of spins): 24 s on 16 vCPUs (AMD EPYC).", "Together these used 2.0 vCPU-hours."]}}